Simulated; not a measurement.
{"formula": "BaSm2S4", "space_group": "Pnma", "property": "surface energy and band edges", "of": {"face": "(1 0 1)", "terminations": ["half a plane of S, with Sm at 1.88 Å, S at 2.12 Å, Ba at 2.72 Å, S at 3.24 Å, Sm at 3.33 Å, 2 S at 3.61 Å, Sm at 3.89 Å, S at 3.98 Å, Ba at 4.50 Å, S at 5.10 Å, Sm at 5.34 Å, S at 6.11 Å, S at 6.42 Å, Sm at 6.63 Å, S at 6.88 Å, 2 S at 7.25 Å and Ba at 7.50 Å beneath it as cut", "S, with S at 0.31 Å, Sm at 0.52 Å, S at 0.77 Å, half a plane of S at 1.17 Å and Ba at 1.39 Å beneath it as cut"]}, "method": {"name": "r²SCAN+rVV10 on a slab", "program": "our DFT code"}, "notes": ["The cut isn't flat, but goes round some atoms.", "The cut breaks 10.1 Ba–S (3.20 to 3.42 Å) and 5.1 Sm–S (2.80 to 2.82 Å) bonds per nm², for the two new faces together.", "The slab's two sides differ, so its energy and stress are their means, and any pair of numbers is in the order of the terminations.", "The slab is bare and stoichiometric. A learned potential (PET-OMat) chose its cut and starting positions, from which r²SCAN+rVV10 relaxed it, with its middle held.", "The remaining notes are on the crystal's structure and ground state.", "Sm is calculated as trivalent, with its 4f electrons held in the core, so their moment and levels are left out. Its PAW file is pslibrary's, regenerated with an added f projector that was set by agreement with VASP.", "Sm's empty 4f level may really lie below the conduction band, and narrow the gap.", "The gap in r²SCAN+rVV10 is usually too narrow, unless a real 4f level lies inside it."], "caution": "Some of these results are doubtful; see the notes after them.", "structure": {"cell": {"a": 12.246, "b": 4.12, "c": 14.716}, "sites": [["Ba", "4c", 0.2463, 0.25, 0.1596], ["Sm", "4c", 0.0766, 0.25, 0.3932], ["Sm", "4c", 0.0757, 0.25, 0.8961], ["S", "4c", 0.0778, 0.25, 0.5803], ["S", "4c", 0.2886, 0.25, 0.8278], ["S", "4c", 0.369, 0.25, 0.5211], ["S", "4c", 0.4835, 0.25, 0.2822]], "relaxed_in": "r²SCAN+rVV10", "starting_structure": "a measured one from the Crystallography Open Database", "slab": {"atoms": 84, "thickness_A": 28.2, "surface_cell": {"a": 4.12, "b": 19.14, "gamma": 90.0}}}, "values": {"mean_surface_energy_J_per_m2": null, "ionisation_energy_eV": null, "electron_affinity_eV": null}, "ground_state": {"method": "r²SCAN+rVV10", "program": "our DFT code", "energy_above_hull_meV_per_atom": 0, "magnetic_order_without_4f_moments": "none"}, "notes_on_the_results": {"notes": ["More than 3.5 Å below the face, neighbouring atoms move 0.5 Å against each other as the slab relaxes, so it may no longer be a piece of this crystal. So its figures are unreliable, and none is given as a value."], "on_the_method": {"known_error": "None applies, since it gives no value."}}, "run_times": {"this_property": ["The learned potential PET-OMat, first guess at the structure, which DFT may not use (28 atoms): 10 s on 4 vCPUs (Intel Xeon).", "The learned potential PET-OMat, screening and relaxations of candidate slabs, 4 runs: from 79 s (at most 128 atoms, 1 face) to 4.5 min (at most 128 atoms, 13 faces) on 16 vCPUs (Intel Xeon), summing to 9.6 min.", "Our DFT code, r²SCAN+rVV10 relaxation in a fixed cell, 3 runs (8 k-points, cell with vacuum): from 1.7 min (28 atoms, 7 steps) to 3.1 min (56 atoms, 7 steps) on 4 vCPUs, summing to 6.5 min.", "Our DFT code, r²SCAN+rVV10 relaxation in a fixed cell, 3 runs (cell with vacuum): from 41 s (56 atoms, 4 k-points, 5 steps) to 1.8 min (84 atoms, 4 k-points, 9 steps) on 16 vCPUs (AMD EPYC), summing to 3.4 min.", "Our DFT code, r²SCAN+rVV10 single point, 9 runs: from 20 s (28 atoms, 30 k-points) to 2.9 min (28 atoms, 10 k-points, cell with vacuum) on 4 vCPUs, summing to 10 min.", "Our DFT code, r²SCAN+rVV10 single point (84 atoms, 10 k-points, cell with vacuum): 6 s on one H100 GPU.", "Our DFT code, r²SCAN+rVV10 single point, 2 runs (10 k-points, cell with vacuum): 56 s (56 atoms) and 3.5 min (84 atoms) on 16 vCPUs (Intel Xeon).", "Our DFT code, r²SCAN+rVV10 single point with band energies, 3 runs (10 k-points, cell with vacuum): from 2.0 min (56 atoms, bands at 21 k-points) to 6.0 min (84 atoms, bands at 15 k-points) on 16 vCPUs (Intel Xeon), summing to 10 min.", "Our DFT code, r²SCAN+rVV10 single point with band energies (28 atoms, 12 k-points, bands at 1 k-point): 26 s on 4 vCPUs (Intel Xeon Platinum 8488C).", "Our DFT code, HSE06 single point (28 atoms, 12 k-points): 2.5 min on 32 vCPUs (Intel Xeon).", "Our DFT code, HSE06 single point, 2 runs (28 atoms, 3 k-points, cell with vacuum): 2.8 to 5.7 min each on 16 vCPUs (Intel Xeon).", "Together these used 12 vCPU-hours and 6 s of an H100.", "These runs were for 3 cuts of its faces together."]}}